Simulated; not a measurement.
{"formula": "CaMgSe2", "space_group": "R3m", "property": "effective masses", "method": {"name": "r²SCAN without spin–orbit coupling or phonons, as the bare bands' conductivity masses, averaged over each edge's carriers at 300 K", "program": "The DFT code and BoltzTraP2 26.3.1", "known_error": "In our tests against HSE06 with spin–orbit coupling, r²SCAN's mean masses were 8% off for the electrons of 12 semiconductors and 13% off for the holes of nine, which were mostly too light."}, "notes": ["A carrier's mass is the harmonic mean over directions.", "The distance to the next band is the least at one k-point, among the states within 0.1 eV of the edge.", "Coordinates of k are in the reciprocal axes of the conventional cell.", "The remaining notes are on the crystal's structure and ground state.", "The gap in r²SCAN is typically 20 to 30% too narrow, by our tests."], "structure": {"cell": {"a": 3.969, "c": 20.575}, "sites": [["Ca", "3a", 0, 0, 0], ["Mg", "3a", 0, 0, 0.1689], ["Se", "3a", 0, 0, 0.576], ["Se", "3a", 0, 0, 0.7589]], "relaxed_in": "r²SCAN", "starting_structure": "a calculated one from the Alexandria database"}, "values": {"electron_mass_mₑ": 0.89, "electron_masses_by_direction_mₑ": {"in the ab plane": 0.68, "along c": 2.5}, "electron_density_of_states_mass_mₑ": 3.5, "effective_density_of_conduction_states_at_300_K_per_cm3": 1.7e+20, "conduction_bottom_at": "near k = (0.45, 0, 0.83)", "distance_to_the_next_conduction_band_eV": 1.55, "hole_mass_mₑ": 0.53, "hole_masses_by_direction_mₑ": {"in the ab plane": 3.6, "along c": 0.2}, "hole_density_of_states_mass_mₑ": 1.5, "effective_density_of_valence_states_at_300_K_per_cm3": 4.7e+19, "valence_top_at": "Γ", "distance_to_the_next_valence_band_eV": 0.18}, "ground_state": {"method": "r²SCAN", "program": "dft", "energy_above_hull_meV_per_atom": 109, "magnetic_order": "none"}, "run_times": {"this_property": ["r²SCAN single point with band energies, 7 runs (4 atoms, 108 k-points): from 7 s (bands at 1 k-point) to 22 s (bands at 320 k-points) on 4 vCPUs (Intel Xeon), summing to 1.9 min.", "BoltzTraP2, band interpolation and Boltzmann transport (4 atoms, 4 bands, 811 irreducible k-points): 57 s on 4 vCPUs (AMD EPYC).", "Together these used 11 vCPU-minutes."]}}